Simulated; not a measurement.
{"conductor": "CoSi2 (fluorite)", "boundary": "Σ5 (310)[001] symmetric tilt boundary", "disorientation_deg": 36.9, "guest": "Al in place of Si", "series": ["The resistance that guests add to the Σ5 (310)[001] symmetric tilt boundary of CoSi2 (fluorite)", "The resistance that Al adds to conductors' grain boundaries"], "method": "Landauer transmission at zero bias between two semi-infinite perfect crystals, from plane-wave PAW DFT in our DFT code, in r²SCAN, PBEsol and LAK (the meta-GGA of Lebeda, Aschebrock and Kümmel), all on one structure. The junction's potential comes from a slab of 351 atoms, with about 15 Å or more of each crystal, k-points that span 38 Å or more, a Gaussian smearing of 0.1 eV and no search for lower electronic states. Each crystal's potential comes from a bulk run of its own. The plane waves fade out smoothly around 510 eV in r²SCAN, 390 eV in PBEsol and 570 eV in LAK. The conductance per area, G, is averaged over the electrons' energies at 300 K, with the atoms at rest, and is summed over 307 inequivalent k-points in r²SCAN, which the program refined. With G₁ and G₂ the perfect crystals' ballistic conductances, the specific resistance is 1/G − (1/G₁ + 1/G₂)/2, a formula that takes the arriving electrons' directions to be randomised. 1 fΩ m² is 10⁻¹⁵ Ω m². Those sizes and methods are of the cell with 1.12 guests per nm². The clean boundary has the same cutoffs, in its own repeat.", "structure_found_by": "The clean boundary is flat, ordered and at 0 K. 6,984 trials on interatomic potentials, ranked by the learned potential PET-MAD, proposed its forms, at the crystal's own composition. r²SCAN relaxed the best in a periodic bicrystal, whose boundaries are about 12 Å apart, and this is the lowest that ended soundly, or the simplest that ties with it. It was then set between two perfect crystals at r²SCAN's lattice, which were held at the offset of that bicrystal's grains, and r²SCAN relaxed the 19 Å between them again, in a slab with about 7 Å or more of each. At 1.12 guests per nm², a learned potential proposed the guest's sites, r²SCAN relaxed 8 of them, and the lowest sound one was taken. Every cell was relaxed as a bicrystal with guests at one of its two boundaries, whose grains could part and slide, and then between perfect crystals as the clean one was. The guests are an ordered array, and not a random one. The dilute guest had no moment over 0.1 μB, so no cell has spin.", "tests": "On 15 ordered grain boundaries in 11 conductors, 25 Å of each crystal in the slab changed the resistance by at most 0.5%. Relaxing a region about 10 Å thicker around each of those boundaries changed its resistance by at most 2%. As a second code, SIESTA with TBtrans repeated 200 of our smaller ordered boundaries in PBEsol, on the same structures and by the same formula. Of those, 95 had a guest, and 183 were drawn at random. It gave no result on 2 more. Our DFT code's whole resistance differed from SIESTA's by a median 1.3%, and by at most 20%. In seven null tests, in which the guest was the host's own atom in a shaken supercell, the resistance came within 1.5% of the clean boundary's, and our margin for a real change is twice that. Without the refined run, what the guests add in the main method moved by a median 0.2% of the clean boundary's resistance, and by at most 3%, in 51 cells of 19 cases. A null test at copper's coherent twin was then 3.6% off, so without that run the margin is 7% at a boundary that reflects under a tenth.", "lab_check": "We found no usable measurement of what a known amount of an impurity adds to a boundary's resistance. On elemental metals' clean boundaries this method missed its lab check, as in earlier studies, since real polycrystals resisted up to several times as much.", "doubts": ["Some of these results are doubtful; see the notes after them."], "the_dilute_site": {"about": "In r²SCAN, PBEsol and RPBE, on r²SCAN's structures, scaled to each method's lattice, at a fixed length and at 0 K. A negative energy favours the boundary over the guest's lowest such site in the bulk. In 20 tests, twice the area moved such an energy by about 0.04 eV on average (3 to 6% of the mean size), and by 0.2 eV at most. The lab check above isn't of these energies.", "sort": "in place of Si", "distance_from_the_boundary's_plane_A": 1.75, "segregation_energy_eV": {"r²SCAN": -0.63, "PBEsol": -0.57, "RPBE": -0.51}}, "by_coverage": [{"guests_per_nm2": 1.12, "guests'_spacing_along_their_rows_and_between_those_A": [8.4, 10.6], "doubts": ["Some of these results are doubtful; see the notes after them."], "results": {"r²SCAN": {"specific_resistance_fOhm_m2": 2.35, "conductance_per_fOhm_m2": 0.2774, "perfect_crystal's_ballistic_conductance_per_fOhm_m2": 0.795, "percent_of_channels_reflected": 65.1, "program's_estimate_of_the_k_sum's_error_in_the_conductance_percent": 0.8}, "PBEsol": {"specific_resistance_fOhm_m2": 2.23, "conductance_per_fOhm_m2": 0.2886, "perfect_crystal's_ballistic_conductance_per_fOhm_m2": 0.809, "percent_of_channels_reflected": 64.3, "program's_estimate_of_the_k_sum's_error_in_the_conductance_percent": 0.7}, "LAK": {"specific_resistance_fOhm_m2": 2.46, "conductance_per_fOhm_m2": 0.2682, "perfect_crystal's_ballistic_conductance_per_fOhm_m2": 0.787, "percent_of_channels_reflected": 65.9, "program's_estimate_of_the_k_sum's_error_in_the_conductance_percent": 0.8}}, "clean_boundary's_specific_resistance_fOhm_m2": {"r²SCAN": 2.35, "PBEsol": 2.23, "LAK": 2.47}, "added_resistance_fOhm_m2": {"r²SCAN": 0.0, "PBEsol": 0.0, "LAK": -0.01}, "added_as_percent_of_the_clean": {"r²SCAN": 0, "PBEsol": 0, "LAK": -1}, "agreement": "The change is within our margin of 3% in every method.", "in_r²SCAN": {"guest's_neighbours_within_1.25_times_its_shortest_bonds_A": {"Co": [2.46, 2.46, 2.5, 2.65], "Si": [2.54, 2.62, 2.66, 2.74, 2.84, 2.95]}, "widening_over_the_clean_boundary_A": 0.01, "grains'_slide_from_the_start_A": 0.02, "largest_change_in_a_distance_under_3.5_A_from_the_start_A": 0.04, "guest's_Bader_charge_e": 2.09}, "notes_on_the_results": {"doubts": ["In r²SCAN and PBEsol and LAK this cell or the clean one lacks the second, refined self-consistent run, so their difference is less sure."]}}], "the_boundary": {"about": "In r²SCAN, for the clean boundary in the periodic bicrystal. A bond joins unlike atoms within 2.88 Å. An atom is disturbed if its neighbours lie, as a root mean square, over a tenth of the shortest bond from their places in either grain.", "lattice_constants_A": [5.316, 5.316, 5.316], "energy_J_m2": 1.29, "excess_volume_A3_per_A2": 0.22, "repeat's_area_A2": 89.4, "the_boundary's_plane_is": "no mirror or glide plane", "disturbed_atoms_per_nm2": 56.0, "net_bonds_missing_per_nm2": 7.8, "shortest_distances_A": {"bicrystal": {"Co–Co": 2.49, "Co–Si": 2.18, "Si–Si": 2.38}, "bulk": {"Co–Co": 3.76, "Co–Si": 2.3, "Si–Si": 2.66}}}, "structure_at_1.12_guests_per_nm2": {"guest's_place_among_the_atoms_between_counted_from_0": 53, "repeat_in_the_plane_A": [[10.6311, 0.0, 0.0], [0.0, 8.4046, 0.0]], "lower_crystal": {"fills_the_heights_below_A": 3.241, "vectors_A": [[-5.3155, 0.0, 0.0], [0.0, -8.4046, 0.0], [2.6578, -2.5214, 0.8405]], "atoms_A": [["Co", -0.012, 6.867, 1.14], ["Si", 1.317, 6.026, 2.821], ["Si", 3.975, 4.345, 6.183]]}, "atoms_between_A": [["Si", 6.632, 3.505, 3.666], ["Si", 1.323, 3.5, 3.665], ["Si", 3.978, 3.506, 3.663], ["Si", 9.284, 3.5, 3.668], ["Co", 7.961, 7.711, 3.655], ["Co", 2.647, 7.708, 3.663], ["Si", 9.288, 0.983, 4.503], ["Si", 3.983, 0.977, 4.505], ["Si", 6.627, 0.978, 4.507], ["Si", 1.316, 0.982, 4.508], ["Co", -0.013, 5.186, 4.494], ["Co", 5.304, 5.186, 4.504], ["Si", 1.317, 6.866, 5.347], ["Si", 6.63, 6.87, 5.339], ["Si", 9.289, 6.867, 5.334], ["Si", 3.978, 6.866, 5.347], ["Co", 2.662, 2.661, 5.344], ["Co", 7.946, 2.658, 5.356], ["Si", 3.985, 4.345, 6.187], ["Si", 9.276, 4.353, 6.159], ["Si", 1.339, 4.357, 6.148], ["Si", 6.632, 4.349, 6.185], ["Co", 5.307, 0.145, 6.205], ["Co", -0.02, 0.133, 6.195], ["Si", 9.273, 1.808, 7.025], ["Si", 1.327, 1.812, 7.015], ["Co", 2.648, 6.034, 7.034], ["Co", 7.961, 6.044, 7.018], ["Si", 3.978, 1.83, 7.041], ["Si", 6.635, 1.826, 7.073], ["Co", 0.005, 3.513, 7.795], ["Si", 3.992, 7.69, 7.876], ["Si", 9.29, 7.72, 7.887], ["Si", 1.299, 7.71, 7.896], ["Si", 6.612, 7.686, 7.892], ["Co", 5.317, 3.532, 7.901], ["Si", 9.321, 5.207, 8.649], ["Si", 1.299, 5.203, 8.682], ["Co", 2.638, 0.967, 8.707], ["Si", 3.936, 5.17, 8.709], ["Si", 6.702, 5.165, 8.707], ["Co", 7.952, 0.956, 8.768], ["Si", 9.294, 2.661, 9.414], ["Si", 3.905, 2.71, 9.48], ["Si", 1.291, 2.678, 9.508], ["Co", 10.594, 6.898, 9.61], ["Co", 5.316, 6.782, 9.641], ["Si", 6.651, 2.738, 9.63], ["Si", 3.996, 0.119, 10.31], ["Si", 6.599, 0.1, 10.389], ["Co", 8.158, 4.336, 10.388], ["Co", 2.557, 4.349, 10.446], ["Si", 9.265, 0.279, 10.571], ["Al", 1.289, 0.328, 10.661], ["Si", 1.446, 6.241, 11.14], ["Co", 5.181, 1.862, 11.144], ["Si", 9.125, 6.257, 11.149], ["Si", 3.914, 6.049, 11.193], ["Si", 6.657, 5.838, 11.204], ["Co", 10.46, 2.202, 11.31], ["Co", -0.004, 4.738, 11.866], ["Si", 4.218, 3.747, 12.22], ["Co", 6.571, 3.62, 12.279], ["Si", 1.71, 3.115, 12.31], ["Si", 3.374, 1.221, 12.376], ["Si", 6.943, 1.343, 12.44], ["Si", 8.819, 3.313, 12.446], ["Co", 7.845, 7.63, 12.462], ["Co", 2.655, 7.51, 12.574], ["Si", 10.527, 1.436, 13.354], ["Si", 1.305, 5.67, 13.551], ["Si", 9.326, 5.72, 13.564], ["Si", 6.67, 5.722, 13.591], ["Si", 3.902, 5.857, 13.619], ["Co", 5.121, 1.898, 13.642], ["Co", 2.763, 3.959, 14.241], ["Si", 9.181, 8.143, 14.368], ["Si", 1.372, 8.161, 14.386], ["Si", 6.552, 8.351, 14.396], ["Si", 3.972, 8.36, 14.415], ["Co", 7.975, 4.09, 14.412], ["Co", 5.292, 6.612, 15.163], ["Si", 1.33, 2.383, 15.199], ["Co", 0.001, 6.544, 15.213], ["Si", 9.246, 2.409, 15.242], ["Si", 6.626, 2.435, 15.295], ["Si", 3.916, 2.381, 15.434], ["Si", 1.36, 4.856, 16.021], ["Co", 7.95, 0.682, 16.049], ["Si", 3.981, 4.902, 16.076], ["Si", 9.276, 4.891, 16.093], ["Co", 2.59, 0.672, 16.105], ["Si", 6.619, 4.923, 16.107], ["Co", 0.004, 3.202, 16.875], ["Si", 9.295, 7.413, 16.909], ["Si", 6.615, 7.411, 16.922], ["Si", 3.966, 7.414, 16.917], ["Si", 1.28, 7.392, 16.936], ["Co", 5.295, 3.242, 16.989], ["Co", 2.634, 5.72, 17.729], ["Si", 9.279, 1.533, 17.752], ["Si", 6.63, 1.533, 17.758], ["Si", 1.297, 1.529, 17.785], ["Co", 7.958, 5.746, 17.766], ["Si", 3.953, 1.525, 17.801], ["Si", 9.294, 4.043, 18.584], ["Si", 1.303, 4.048, 18.595], ["Co", 10.598, 8.259, 18.608], ["Co", 5.292, 8.252, 18.599], ["Si", 6.642, 4.071, 18.633], ["Si", 3.95, 4.063, 18.638], ["Si", 3.955, 6.569, 19.438], ["Si", 9.284, 6.57, 19.45], ["Si", 6.623, 6.576, 19.452], ["Si", 1.305, 6.563, 19.432], ["Co", 2.626, 2.373, 19.463], ["Co", 7.958, 2.369, 19.445], ["Si", 1.303, 0.683, 20.295], ["Si", 6.623, 0.685, 20.288], ["Si", 3.962, 0.683, 20.297], ["Si", 9.274, 0.687, 20.294], ["Co", 10.608, 4.883, 20.28], ["Co", 5.291, 4.899, 20.296], ["Si", 9.28, 3.207, 21.132], ["Si", 3.964, 3.211, 21.139], ["Si", 1.3, 3.208, 21.14], ["Si", 6.624, 3.209, 21.13], ["Co", 7.953, 7.409, 21.131], ["Co", 2.63, 7.405, 21.124], ["Si", 6.622, 5.732, 21.973], ["Si", 1.301, 5.727, 21.965], ["Si", 9.281, 5.726, 21.966], ["Si", 3.961, 5.731, 21.972], ["Co", 5.293, 1.528, 21.971], ["Co", 10.605, 1.525, 21.976]], "upper_crystal": {"fills_the_heights_above_A": 22.392, "vectors_A": [[5.3155, 0.0, 0.0], [0.0, 8.4046, 0.0], [-2.6578, 2.5214, 0.8405]], "atoms_A": [["Co", 5.291, 8.25, 18.61], ["Si", 3.962, 9.091, 20.291], ["Si", 1.304, 10.772, 23.653]]}}, "notes_on_the_results": {"doubts": ["Few or none of the search's random starts led straight to this form, so a lower one may well exist."]}, "run_times": ["r²SCAN relaxation between two leads, in our DFT code (231 atoms): 19 s on one H200.", "r²SCAN relaxation of a bicrystal and its third vector, in our DFT code (174 atoms): 13 s on one H100.", "r²SCAN relaxation of a bicrystal and its third vector, in our DFT code (174 atoms): 60 s on 32 vCPUs (AMD EPYC).", "r²SCAN relaxation between two leads, in our DFT code (231 atoms): 30 s on one H100.", "r²SCAN transmission in our DFT code, 2 runs (351 atoms): 405 to 470 s each on one H100.", "PBEsol transmission in our DFT code, 2 runs (351 atoms): 323 to 369 s each on one H100.", "LAK transmission in our DFT code, 2 runs (351 atoms): 459 to 471 s each on one H100."]}